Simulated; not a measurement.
{"formula": "KAg11V4O16", "space_group": "Pbca", "property": "formation and cohesive energy", "units": {"formation energy": "eV per atom", "cohesive energy": "eV per atom"}, "notes": ["These energies are for 0 K, without zero-point motion, and without spin–orbit coupling unless their method names it.", "The starting structure is a measured one from the Crystallography Open Database, with 128 atoms in the primitive cell.", "The ground states with a U are in PBE+U (U = 2.4 eV on V).", "A method without structure_from relaxed the crystal itself. Its time sums all of its runs on this crystal, with any search of magnetic orders. A method with structure_from starts from that ground state, whose runs its time leaves out, and so does one with relaxed_again_from, which then relaxes the crystal by its own method. Runs on elements and free atoms, which many crystals share, are mostly left out too. Machines differ, so like runs' times can differ severalfold. K-points are counted before symmetry."], "calculated": {"the local density approximation": [{"method": "LDA", "program": "our DFT code", "notes": ["Its PAW files were made for PBE, and in tests two programs' LDA formation energies typically differed by 0.01 eV per atom, and by 0.02 in oxides."], "values": {"formation energy": -1.359}, "vCPU_hours": 8.0, "longest_run": "Our DFT code, LDA single point with band energies (128 atoms, 18 k-points, bands at 21 k-points): 4.9 min on 16 vCPUs (Intel Xeon)"}], "GGAs": [{"method": "BLYP", "program": "our DFT code", "caution": "Some of these results are doubtful; see the notes after them.", "values": {"formation energy": -1.35}, "vCPU_hours": 6.4, "longest_run": "Our DFT code, BLYP relaxation (128 atoms, 18 k-points, 8 steps): 3.9 min on 16 vCPUs (AMD EPYC)", "notes_on_the_results": {"notes": ["Its relaxation moved far from the starting structure, so its bonding may differ from the real crystal's."]}}, {"method": "PBE", "program": "our DFT code", "values": {"formation energy": -1.203}, "vCPU_hours": 9.4, "longest_run": "Our DFT code, PBE single point (128 atoms, 32 k-points): 6.3 min on 16 vCPUs (Intel Xeon)"}, {"method": "PBEsol", "program": "our DFT code", "values": {"formation energy": -1.198}, "vCPU_hours": 8.6, "longest_run": "Our DFT code, PBEsol single point (128 atoms, 8 k-points, spin-polarised): 5.9 min on 16 vCPUs (Intel Xeon)"}, {"method": "revPBE", "program": "our DFT code", "values": {"formation energy": -1.127}, "vCPU_hours": 6.3, "longest_run": "Our DFT code, revPBE relaxation (128 atoms, 8 k-points, 7 steps): 6.0 min on 16 vCPUs (Intel Xeon)"}, {"method": "RPBE", "program": "our DFT code", "caution": "Some of these results are doubtful; see the notes after them.", "values": {"formation energy": -1.149}, "vCPU_hours": 5.7, "longest_run": "Our DFT code, RPBE relaxation (128 atoms, 8 k-points, 17 steps): 6.0 min on 16 vCPUs (AMD EPYC)", "notes_on_the_results": {"notes": ["Its relaxation moved far from the starting structure, so its bonding may differ from the real crystal's."]}}], "GGAs with dispersion forces": [{"method": "PBE+D3", "program": "our DFT code", "values": {"formation energy": -1.171}, "vCPU_hours": 11, "longest_run": "Our DFT code, PBE+D3 single point with band energies (128 atoms, 18 k-points, bands at 45 k-points): 14 min on 16 vCPUs (Intel Xeon)"}, {"method": "revPBE+D3", "program": "our DFT code", "values": {"formation energy": -1.066}, "vCPU_hours": 9.7, "longest_run": "Our DFT code, revPBE+D3 single point (128 atoms, 32 k-points): 8.0 min on 16 vCPUs (Intel Xeon)", "notes_on_the_results": {"notes": ["Its relaxed structure has space group Cmce."]}}], "meta-GGAs": [{"method": "LAK", "program": "VASP 6.6.1", "values": {"formation energy": -1.506}, "notes_on_the_results": {"notes": ["Its formation energy is from bcc K (space group Im-3m), fcc Ag (space group Fm-3m), bcc V (space group Im-3m, antiferromagnetic in LAK, unlike the real metal) and O₂ molecules."]}}, {"method": "r²SCAN", "program": "our DFT code", "values": {"formation energy": -1.36, "cohesive energy": 4.38}, "vCPU_hours": 6.0, "longest_run": "Our DFT code, r²SCAN single point (128 atoms, 8 k-points, spin-polarised): 4.2 min on 16 vCPUs (AMD EPYC)"}, {"method": "r²SCAN+D3", "program": "our DFT code", "values": {"formation energy": -1.348}, "vCPU_hours": 9.1, "longest_run": "Our DFT code, r²SCAN+D3 relaxation (128 atoms, 8 k-points, 8 steps): 6.9 min on 16 vCPUs (Intel Xeon)"}, {"method": "r²SCAN+D4", "program": "our DFT code", "values": {"formation energy": -1.382}, "vCPU_hours": 6.2, "longest_run": "Our DFT code, r²SCAN+D4 single point (128 atoms, 24 k-points): 5.1 min on 16 vCPUs (Intel Xeon)"}, {"method": "r²SCAN+rVV10", "program": "our DFT code", "values": {"formation energy": -1.376, "cohesive energy": 4.54}, "vCPU_hours": 7.6, "longest_run": "Our DFT code, r²SCAN+rVV10 single point (128 atoms, 8 k-points, spin-polarised): 6.3 min on 16 vCPUs (Intel Xeon)"}, {"method": "SCAN", "program": "VASP 6.6.1", "values": {"formation energy": -1.365}, "notes_on_the_results": {"notes": ["Its formation energy is from bcc K (space group Im-3m), fcc Ag (space group Fm-3m), bcc V (space group Im-3m, ferromagnetic in SCAN, unlike the real metal) and O₂ molecules."]}}], "functionals with a Hubbard U": [{"method": "PBE+U", "program": "our DFT code", "is_fitted_to_such_measurements": true, "notes": ["The reference energies of O₂, F₂, Cl₂ and each metal with a U, and most values of U, were fitted to measured formation enthalpies, which may have included this crystal's."], "values": {"formation energy": -1.312}, "vCPU_hours": 8.2, "longest_run": "Our DFT code, PBE+U relaxation (128 atoms, 8 k-points, 7 steps): 8.1 min on 16 vCPUs (Intel Xeon)"}], "hybrid functionals": [{"method": "B3LYP", "program": "our DFT code", "values": {}, "vCPU_hours": 13, "longest_run": "Our DFT code, B3LYP relaxation (128 atoms, 2 k-points, 7 steps): 5.9 min on 32 vCPUs (Intel Xeon)"}, {"method": "HSE06", "program": "our DFT code", "values": {"formation energy": -1.244}, "vCPU_hours": 12, "longest_run": "Our DFT code, HSE06 relaxation (128 atoms, 2 k-points, 8 steps): 6.1 min on 32 vCPUs (Intel Xeon)", "notes_on_the_results": {"notes": ["Its formation energy is from bcc K (space group Im-3m), fcc Ag (space group Fm-3m), bcc V (space group Im-3m, ferromagnetic in the lowest state that our search found in HSE06, unlike the real metal; the moments lower it by about 35 meV per atom) and O₂ molecules."]}}, {"method": "HSE06+D3", "program": "our DFT code", "values": {"formation energy": -1.171}, "vCPU_hours": 15, "longest_run": "Our DFT code, HSE06 single point with band energies (128 atoms, 4 k-points, bands at 3 k-points): 7.1 min on 32 vCPUs (Intel Xeon)", "notes_on_the_results": {"notes": ["Its formation energy is from bcc K (space group Im-3m), fcc Ag (space group Fm-3m), bcc V (space group Im-3m, ferromagnetic in the lowest state that our search found in HSE06+D3, unlike the real metal; the moments lower it by about 35 meV per atom) and O₂ molecules."]}}, {"method": "HSEsol", "program": "our DFT code", "values": {"formation energy": -1.249}, "vCPU_hours": 58, "longest_run": "Our DFT code, HSEsol relaxation (128 atoms, 2 k-points, 7 steps): 94 min on 32 vCPUs (Intel Xeon)", "notes_on_the_results": {"notes": ["Its formation energy is from bcc K (space group Im-3m), fcc Ag (space group Fm-3m), bcc V (space group Im-3m, ferromagnetic in the lowest state that our search found in HSEsol, unlike the real metal) and O₂ molecules."]}}, {"method": "PBE0", "program": "our DFT code", "values": {}, "vCPU_hours": 11, "longest_run": "Our DFT code, r²SCAN single point (128 atoms, 8 k-points, spin-polarised): 4.2 min on 16 vCPUs (AMD EPYC)"}, {"method": "r²SCAN0", "program": "our DFT code", "values": {}, "vCPU_hours": 12, "longest_run": "Our DFT code, r²SCAN0 relaxation (128 atoms, 2 k-points, 7 steps): 5.3 min on 32 vCPUs (Intel Xeon)"}, {"method": "r²SCANh", "program": "our DFT code", "values": {}, "vCPU_hours": 11, "longest_run": "Our DFT code, r²SCANh relaxation (128 atoms, 2 k-points, 6 steps): 4.6 min on 32 vCPUs (Intel Xeon)"}]}, "without_a_value": [{"methods": ["revTPSS in VASP", "MS2 in VASP", "AM05 in VASP", "BEEF-vdW in VASP", "vdW-DF2 in VASP", "rev-vdW-DF2 in VASP", "optB86b-vdW in VASP", "optB88-vdW in VASP", "vdW-DF-cx in VASP", "vdW-DF3-opt2 in VASP", "rVV10 in VASP", "PBEsol in VASP", "r²SCAN in VASP", "r²SCAN in ABINIT", "PBE in VASP"], "why": "It gave no result. It was stopped before it finished."}, {"methods": ["r²SCAN-L in VASP"], "why": "Our set-up doesn't run it."}, {"methods": ["OFR2 in VASP"], "why": "Our set-up doesn't run it."}]}